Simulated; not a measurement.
{"formula": "ScWN3", "space_group": "R3c", "property": "quasiparticle band gap", "method": {"name": "G₀W₀ from r²SCAN, without phonons or spin–orbit coupling, but for the values that name the coupling", "program": "dft", "known_error": "In our tests on nine chalcogenides, nitrides and silicides of early transition metals, G₀W₀ from r²SCAN missed the measured gap by 0.15 eV on average, and was usually too wide."}, "notes": ["For the gap with spin–orbit coupling, each band edge is moved as the coupling moves it in r²SCAN.", "The DFT code gives the quasiparticle levels, and our own scripts extrapolate them in plane waves and k-points and interpolate them onto a denser mesh of k-points.", "Coordinates of k are in the reciprocal axes of the conventional cell."], "structure": {"cell": {"a": 5.318, "c": 14.16}, "sites": [["Sc", "6a", 0, 0, 0], ["W", "6a", 0, 0, 0.2207], ["N", "18b", 0.0545, 0.3402, 0.2782]], "relaxed_in": "r²SCAN", "starting_structure": "a calculated one from the Alexandria database"}, "values": {"band_gap_eV": 2.31, "gap_type": "indirect, but nearly direct", "valence_top_at": "near k = (0.38, 0, 0.29)", "conduction_bottom_at": "near k = (0.31, 0.31, 0.01)", "least_direct_gap_eV": 2.36, "least_direct_gap_at": "near k = (0.31, 0.31, 0)", "numerical_error_eV": 0.06, "quasiparticle_weight_at_valence_top": 0.75, "quasiparticle_weight_at_conduction_bottom": 0.78, "gap_between_the_same_states_in_r²SCAN_eV": 1.81, "gap_between_the_same_states_with_bare_exchange_eV": 9.2, "band_gap_with_spin_orbit_eV": 2.2, "valence_top_with_spin_orbit_at": "near k = (0.36, 0.36, 0)", "least_direct_gap_with_spin_orbit_eV": 2.23}, "ground_state": {"method": "r²SCAN", "program": "dft", "energy_above_hull_meV_per_atom": 49, "band_gap_eV": 1.81, "band_gap_with_spin_orbit_eV": 1.7, "magnetic_order": "none"}, "notes_on_the_results": {"notes": ["Other k-points, in another valley or along a flat band, lie so near an edge in energy that whether the gap is direct is too close to tell. Taken at face value, the valence band is about as high at a point near k = (0.23, 0.23, 0) as at a point near k = (0.38, 0, 0.29).", "On 64 k-points, with the screening and the empty bands cut off at 100 eV, G₀W₀'s gap is an unconverged 2.25 eV. Extrapolating the mesh, from 27 and 64 points, changes that by +0.01 eV. Extrapolating the basis, by runs with harder PAW files and cutoffs of up to 400 eV on a coarser mesh, and by a remainder that is fitted to higher cutoffs in small cells, changes it by +0.04 eV. An edge lies between the mesh's points, where the correction is interpolated. The numerical error is about ±0.06 eV, mostly from the basis."]}, "run_times": {"this_property": ["G₀W₀@r²SCAN quasiparticle energies with their ground state, 5 runs (10 atoms): from 8 s (4 k-points, 302 bands, 100 eV screening cutoff) to 35 s (4×4×4 k-mesh, 302 bands, 100 eV screening cutoff) on 4 vCPUs (Intel Xeon), summing to 94 s.", "G₀W₀@r²SCAN quasiparticle energies with their ground state (10 atoms, 4 k-points, 2,154 bands, 400 eV screening cutoff): 14 s on 16 vCPUs (AMD EPYC).", "r²SCAN single point with band energies, 2 runs (10 atoms, 108 k-points): 4 s (bands at 5 k-points) and 7 s (bands at 12 k-points) on 4 vCPUs (Intel Xeon 6975P-C).", "r²SCAN+SOC single point with band energies (10 atoms, 108 k-points, with a search for the band edges over many further k-points): 7 s on 16 vCPUs (AMD EPYC).", "Together these used 13 vCPU-minutes."]}}